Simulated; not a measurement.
{"formula": "CaHAsO4·H2O", "space_group": "Pbcn", "property": "point defect", "of": {"defect": "C on O's site", "site_is_one_of": [["O", "8d", 0.0438, 0.303, 0.577], ["O", "8d", 0.0448, 0.3677, 0.364], ["O", "8d", 0.1074, 0.0051, 0.6595], ["O", "8d", 0.2037, 0.0626, 0.465], ["O", "8d", 0.2181, 0.3533, 0.7943]]}, "method": {"name": "r²SCAN+rVV10 supercell at one k-point, searched from several starting structures in PBEsol, corrected for its size, and set against HSE06's band edges", "program": "VASP 6.6.1, with our DFT code for the band edges and the permittivity, and pydefect 0.10.1 for the correction", "known_error": "Twenty-four acceptors' levels were 0.26 eV from measured ones on average, and mostly too deep; formation energies were 0.5 eV off for Schottky and Frenkel pairs, nearly all in halides, and a like calculation of neutral oxygen vacancies was 0.8 eV off."}, "notes": ["The remaining notes are on the crystal's structure and ground state.", "The gap in r²SCAN+rVV10 is typically 20 to 30% too narrow, by our tests."], "caution": "Some of these results are doubtful; see the notes after them.", "values": {"stable_charges": null, "transition_levels": null, "formation_energy_with_fermi_level_at_valence_band_top_eV": null, "formation_energy_with_fermi_level_in_mid_gap_eV": null}, "structure": {"cell": {"a": 6.877, "b": 7.885, "c": 15.766}, "sites": [["Ca", "8d", 0.1238, 0.1844, 0.0459], ["H", "8d", 0.0841, 0.1254, 0.6498], ["H", "8d", 0.172, 0.0126, 0.2137], ["H", "8d", 0.1857, 0.236, 0.3118], ["As", "8d", 0.1258, 0.4393, 0.8875], ["O", "8d", 0.0438, 0.303, 0.577], ["O", "8d", 0.0448, 0.3677, 0.364], ["O", "8d", 0.1074, 0.0051, 0.6595], ["O", "8d", 0.2037, 0.0626, 0.465], ["O", "8d", 0.2181, 0.3533, 0.7943]], "relaxed_in": "r²SCAN+rVV10", "starting_structure": "a measured one from the Crystallography Open Database"}, "ground_state": {"method": "r²SCAN+rVV10", "program": "our DFT code", "energy_above_hull_meV_per_atom": 5, "magnetic_order": "none"}, "notes_on_the_results": {"notes": ["Charges from +4 to −2 were calculated, in a supercell of 160 atoms whose images lie 10.5 Å apart. There, at one mean-value k-point, away from Γ, VASP relaxed 29 defect structures with PBEsol, and then, with r²SCAN+rVV10, the best at each charge that the defect held. A relaxation stops, often at its first step in the second functional, once it is predicted to gain under 4 meV more in the first or 8 meV in the second, and that gain is counted. One that runs out of steps may have up to 50 meV left. The size correction (after Kumagai and Oba) uses a static permittivity of 6.5 to 8.1 by axis. Of the five sites that O has, only three were calculated.", "The band edges are HSE06's, by our DFT code, 6.3 eV apart. Aligned by the mean electrostatic potential, HSE06's valence-band top lies 0.81 eV below r²SCAN+rVV10's, and its conduction-band bottom 0.51 eV above r²SCAN+rVV10's, whose gap is 4.95 eV with the supercell's settings. Unless it is said below, a deep level stays put while those edges move, so its depth changes by that edge's shift.", "The defect's levels aren't settled, since at a charge of +2 a run didn't finish or didn't settle, and at a charge of +4 and −1 the whole cell rearranged.", "The study goes on without counting those runs of the defect, so none of the numbers below is settled. The perfect crystal itself may gain by the distortion that one of the defect's states sets off. As the Fermi level rises through the gap, the defect's charge goes from +4 to +2, then 0, then −2. (+4/+2) lies 2.43 eV above the valence-band top and 3.85 eV below the conduction-band bottom. It takes more than one electron at once (negative U), and there the charge +3 lies 1.03 eV higher. (+2/0) isn't settled: at a charge of +1, its electron might trap itself in so polar a crystal, and no distortion that would trap it was calculated. Whatever that state's energy, the charges +2 and 0 cross 3.10 eV above the valence-band top and 3.17 eV below the conduction-band bottom. The charge of 0 may not be stable at all, since the state at a charge of +1 may lie lower. (0/−2) lies 5.76 eV above the valence-band top and 0.52 eV below the conduction-band bottom. It takes more than one electron at once (negative U), and there the charge −1 lies 0.62 eV higher with its hole self-trapped (and its self-interaction taken out).", "At a charge of −2, it has 1 As at 1.73 Å and 3 Ca at 2.39 to 2.52 Å, where O had 1 As at 1.69 Å and 3 Ca at 2.39 to 2.65 Å, and one H atom has moved 0.8 Å off its site. At a charge of 0, it has 1 O at 1.13 Å and 1 Ca at 2.63 Å, where O had 1 As at 1.69 Å and 2 Ca at 2.39 to 2.45 Å (of which 1 Ca is now 4.33 Å away and 1 As is now 3.07 Å away), and lies 3.2 Å off the site, and one H atom has moved 2.9 Å off its site. At a charge of +2, it has 1 O at 1.13 Å and 1 Ca at 2.61 Å, where O had 1 As at 1.69 Å and 2 Ca at 2.39 to 2.45 Å (of which 1 Ca is now 4.68 Å away and 1 As is now 3.22 Å away), and lies 3.2 Å off the site, and one H atom has moved 2.8 Å off its site. At a charge of +4, it has 1 O at 1.15 Å, where O had 1 As at 1.69 Å and 2 Ca at 2.39 to 2.45 Å (of which 2 Ca are now 2.87 to 3.12 Å away and 1 As is now 3.02 Å away), and lies 0.5 Å off the site, and one As atom has moved 2.0 Å off its site.", "Formation energy, not settled: 4.95 eV with the Fermi level in mid-gap (−6.11 eV at the valence-band top and 3.92 eV at the conduction-band bottom), under the conditions of growth that favour the defect most, with chemical potentials, counted from the elements at 0 K, of −1.26 eV for C and −1.78 eV for O, in equilibrium with H₂ gas at 1000 K and 1 bar, solid H₂O from the Materials Project, solid CaAs₂O₆ from the Materials Project, solid Ca₅(AsO₄)₃(OH) from the Materials Project and solid CaCO₃·6H₂O from the Materials Project. Where the energy is below zero, the defect would form until it had moved the Fermi level. These energies put the crystal 5 meV per atom above its competing phases of other formulas, which is within the functional's error, so it is taken as level with them, which narrows the chemical potentials' range or fixes them.", "At a charge of +4 and +2 at least one starting structure didn't settle, or rearranged the whole cell, and is left out. It didn't settle on every site, so a lower one may have been missed.", "These further numbers aren't settled. A state at a charge of +1 isn't counted, since this method can't put a further, loosely held hole on the same footing as the trapped first one. A state at a charge of −1 isn't counted, since the whole cell rearranged. If they are counted, then by r²SCAN+rVV10's own states, at +4, +3, +2, +1, 0, −1 and −2, without the trapped one, the metastable (+2/+1) lies 2.23 eV below the conduction-band bottom, (0/−1) lies 0.52 eV below the conduction-band bottom and (−1/−2) lies 0.51 eV below the conduction-band bottom. The distortion that traps the hole costs 0.84 eV, so that its light would peak at 0.29 eV.", "No charge more positive than +4 was calculated, though it may reach one, so a level may be missing, and the formation energy too high. At a charge of 0 and +2 it has moved so far that it is really an interstitial beside a vacancy. Only the nearest neighbours are listed, so longer bonds may be left out."]}, "run_times": {"this_property": ["Our DFT code, r²SCAN single point, 2 runs (80 atoms): 17 s (12 k-points) and 28 s (48 k-points) on 16 vCPUs (AMD EPYC).", "Our DFT code, r²SCAN single point with band energies, 3 runs (80 atoms): from 13 s (30 k-points, bands at 4 k-points) to 34 s (12 k-points, bands at 22 k-points) on 16 vCPUs (AMD EPYC), summing to 66 s.", "Our DFT code, HSE06 single point with band energies (80 atoms, 8 k-points, bands at 1 k-point): 3.0 min on 32 vCPUs (AMD EPYC).", "Our DFT code, r²SCAN DFPT Γ-point phonons, permittivity and Born charges with their ground state (80 atoms, 12 k-points, further k-points of its own for the field's response): 3.4 min on 16 vCPUs (AMD EPYC).", "pydefect, finite-size charge corrections, 48 runs: 2 to 10 s each on 4 vCPUs, summing to 2.8 min.", "Its runs, timed or not, include those on the perfect crystal, and any on an element, but not those behind its hull of competing phases."]}}